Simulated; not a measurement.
{"formula": "Rh2B", "space_group": "Fdd2", "property": "Bader charges", "method": {"name": "r²SCAN, with Bader's analysis of the density", "program": "our DFT code", "known_error": "In our tests on over 100 crystals, our DFT code's and VASP's mean charges of an element differed by 0.01 e in the median, and by about 0.3 e at most, in perchlorates, where our DFT code's match a calculation with all the electrons."}, "notes": ["Sites are numbered by element in the order of the structure's list, and are given only where an element's atoms differ by 0.05 e or more.", "A Bader charge is not an oxidation state: in a salt it's usually smaller, and in an alloy it also counts how the atoms share the space.", "Our own script averages the atoms' charges, and gives any maximum of the density on a bond between two like atoms of a non-metal or metalloid to those atoms.", "Electrons between the atoms, as in an electride, count as an atom's unless the density has a maximum there."], "caution": "The crystal's structure or ground state is in some doubt; see the notes after the results.", "values": {"mean_charges_e": {"Rh": -0.06, "B": 0.13}, "charges_of_unlike_sites_e": {"Rh1": -0.11, "Rh2": -0.02}, "mean_basin_volumes_Å3": {"Rh": 14.4, "B": 6.5}}, "structure": {"cell": {"a": 8.572, "b": 10.001, "c": 6.59}, "sites": [["Rh", "16b", 0.0256, 0.1296, 0], ["Rh", "16b", 0.0703, 0.1158, 0.565], ["B", "16b", 0.0443, 0.2273, 0.2791]], "relaxed_in": "r²SCAN", "starting_structure": "a calculated one from the Alexandria database"}, "ground_state": {"method": "r²SCAN", "program": "our DFT code", "energy_above_hull_meV_per_atom": 15, "magnetic_order": "none"}, "notes_on_the_results": {"notes": ["The remaining notes are on the crystal's structure and ground state.", "The crystal lies 15 meV per atom above another structure of this formula, one from our own calculations in space group P2_1/m."]}, "run_times": {"this_property": ["Our DFT code, r²SCAN single point with Bader charges (12 atoms, 9×9×9 k-mesh): 32 s on 16 vCPUs (Intel Xeon)."]}}